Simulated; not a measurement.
{"material": "amorphous SiO₂/largely crystalline HfO₂ with an oxide layer of 75% Ta and 25% P", "family": "dipole layers between amorphous silica and largely crystalline hafnia", "design": {"dopant": "Ta", "codopant": "P", "share": 25}, "added_cations_1e14_per_cm2": {"P": 1.81, "Ta": 5.44}, "method": "Learned potentials made this structure. NEP89 quenched the two films, and PET-MAD relaxed them, and then, with every mass set to 25 u, melted the middle of the stack at 5000 K, held it at 3200 K for 4.5 ps, cooled it to 1400 K in 9 ps and then to 100 K, and relaxed it. r²SCAN at 500 eV (PAW, Γ point, dipole correction) then relaxed it for up to 12 steps, towards 0.12 eV/Å. Atoms tagged 0 stayed where the potentials put them, and those tagged 2 moved as one body. The undoped stacks' and crystalline oxides' values were calculated beforehand in the DFT code, with the same PAW files. A threshold shift is the vacuum step of a blank, which is the same stack with a layer of HfO₂, less this stack's. In trials with P alone, no chain of bonds joined the silica to the hafnia in 3 of 16 cells. The shift of such a cell is that of two separate faces with the oxide between them, and not of a bonded gate stack.", "check_against_measurements": "This method missed its check: for six elements, differences between mean shifts were 0.32 V off, where 0.25 was allowed and predicting no change gives 0.44. That supports a large change's direction, and not its size. The other quantities are unchecked.", "limits": "There is no silicon channel, gate metal or fixed charge, and the layer was put at the interface by hand. The potentials have no explicit long-range electrostatics. PET-MAD's energies favour large dipoles more than r²SCAN's do, so it probably exaggerates differences between layers. The slab's free faces can set its gap. The melt's height is fixed by an assumed volume for each oxide, which the added thickness mostly repeats.", "note": "This is one small glass. Its step scatters from glass to glass by 0.6 to 1.2 V, depending on the layer, so only the mean of many is a prediction. A state's shares are as the DFT code divides it among the atoms, and another division would give other shares.", "zero_of_the_shifts": "The blank only adds HfO₂ to HfO₂, which should shift nothing, yet its vacuum step lies 0.26 ± 0.05 V from that of the stack with no layer, for an unknown cause. So the zero of these shifts is unsure by about that much, and those from the blank were mostly more negative than the measured ones. This layer's mean shift is negative from the blank and positive from the stack with no layer, so the calculation doesn't show which way it moves a threshold.", "threshold_shift_of_all_cells_V": {"mean": -0.209, "standard_error": 0.077, "cells": 125, "mean_from_the_stack_with_no_layer": 0.042}, "r2SCAN": {"vacuum_step_hafnia_less_silica_eV": -0.965, "slab_gap_eV": 3.472, "highest_filled_state_shares": {"O": 0.96, "Si": 0.0, "Hf": 0.03, "Ta": 0.01, "P": 0.0}, "lowest_empty_state_shares": {"O": 0.35, "Si": 0.01, "Hf": 0.01, "Ta": 0.63, "P": 0.0}, "threshold_shift_V": -0.302, "largest_force_left_eV_per_angstrom": 0.164, "dopants": {"P": {"effective_coordination_number": 3.86, "oxygen_bond_angstrom": 1.542, "share_of_its_oxygens_on_Si": 0.12, "share_of_its_oxygens_on_Hf": 0.12}, "Ta": {"effective_coordination_number": 4.9, "oxygen_bond_angstrom": 1.929, "share_of_its_oxygens_on_Si": 0.17, "share_of_its_oxygens_on_Hf": 0.5}}, "Si_O_Si_bridges": 45, "oxygens_on_one_Si": 6, "O_O_bonds": 0}, "structure_from_the_learned_potentials": {"cell_angstrom": [10.5, 10.5, 30.0], "elements": "O O Si O O O O O O Si Si O Si Si Si O O O Si O O O Si O O O Si Si O O Si O O O Si O Si O O Si O O O O O Si O Si O Si Si O O Si Si Si O O O O O Si O O O O Si Si O O O O Hf O O Hf Hf O O Hf O O O Hf O O O O O O O O O Hf O O O Hf Hf O O Hf O Hf O O Hf O Hf O Hf O O O Hf O Hf Hf O O O O O Hf Hf O Hf Hf Hf Hf O O O O O O Hf O O O O Hf O O O O O Ta P Ta O O O O O O O O O Ta O O O Ta Ta O O O O O P Ta", "tags": "0111101110000010111110111110000101101110001000100110001101101110110101012112212111112221121122221122211112222121211112222211211211111122112222221111111111111111111111111111", "positions_angstrom": [[4.499, 5.243, 8.139], [1.634, 2.412, 10.137], [5.363, 4.379, 12.109], [8.672, 6.407, 13.756], [2.304, 7.797, 11.242], [5.368, 9.921, 7.969], [4.06, 4.565, 13.044], [1.115, 0.399, 12.245], [0.22, 6.402, 9.987], [0.792, 3.009, 8.79], [7.914, 2.068, 6.516], [8.447, 5.785, 8.649], [2.76, 0.124, 5.775], [0.438, 2.083, 6.005], [9.149, 6.752, 9.746], [2.792, 8.955, 5.362], [1.011, 5.943, 12.397], [9.171, 8.338, 9.338], [1.545, 6.39, 10.895], [8.341, 6.557, 11.142], [9.584, 9.226, 11.794], [0.823, 3.657, 5.62], [3.738, 8.397, 10.75], [5.853, 1.142, 9.967], [7.19, 9.291, 10.586], [7.763, 2.449, 11.058], [1.251, 1.98, 11.748], [3.788, 9.513, 8.163], [1.086, 4.467, 8.071], [6.609, 2.054, 5.51], [2.963, 7.455, 6.193], [4.56, 7.196, 10.014], [4.731, 3.863, 5.885], [5.575, 2.782, 12.161], [4.188, 5.653, 9.663], [4.02, 1.155, 5.357], [3.305, 3.366, 13.87], [2.318, 6.712, 14.848], [4.722, 8.998, 11.865], [8.201, 5.135, 7.192], [9.337, 1.757, 5.762], [6.716, 5.608, 6.623], [9.21, 0.539, 10.02], [8.079, 3.522, 7.22], [2.84, 0.066, 7.394], [6.01, 0.874, 8.385], [5.122, 4.706, 10.554], [5.057, 2.26, 6.043], [9.622, 5.495, 6.422], [9.228, 2.1, 10.549], [6.412, 1.646, 11.409], [3.342, 8.028, 7.67], [1.396, 0.926, 5.315], [5.08, 5.308, 6.61], [10.395, 10.025, 12.982], [7.549, 6.616, 12.541], [7.493, 1.018, 7.706], [2.218, 2.729, 12.819], [2.737, 4.178, 15.171], [1.676, 6.366, 6.209], [2.64, 5.446, 10.167], [6.311, 9.309, 11.968], [9.761, 3.078, 9.378], [4.261, 6.503, 5.812], [3.419, 9.594, 9.725], [10.19, 2.412, 11.82], [0.707, 5.04, 6.559], [8.799, 9.513, 10.408], [0.707, 1.94, 7.587], [4.686, 9.707, 15.111], [5.08, 1.998, 7.656], [6.479, 0.366, 12.42], [9.051, 4.718, 23.146], [5.533, 10.299, 21.083], [8.977, 9.821, 17.158], [3.8, 2.131, 24.252], [7.3, 2.132, 24.254], [0.514, 0.885, 15.88], [5.549, 6.08, 24.627], [0.099, 6.401, 20.481], [3.799, 7.831, 19.137], [2.004, 7.315, 20.792], [0.197, 4.776, 19.153], [9.172, 9.188, 19.042], [0.296, 8.854, 22.87], [9.052, 3.275, 24.676], [3.799, 8.853, 22.867], [5.045, 5.532, 18.471], [3.921, 7.605, 16.496], [3.803, 6.132, 22.668], [9.152, 10.28, 20.968], [2.54, 5.029, 17.8], [7.294, 8.852, 22.869], [9.044, 9.966, 23.153], [7.297, 6.133, 22.668], [9.045, 0.832, 24.626], [1.98, 2.346, 20.839], [9.045, 3.437, 18.694], [5.547, 9.97, 23.156], [7.304, 3.603, 22.86], [2.048, 3.273, 24.669], [0.371, 1.13, 20.615], [5.576, 2.248, 20.692], [5.657, 3.552, 19.06], [6.874, 7.5, 18.595], [0.3, 6.134, 22.667], [5.552, 4.72, 23.145], [5.548, 0.835, 24.632], [0.296, 7.377, 24.256], [8.83, 7.552, 20.431], [3.798, 7.378, 24.256], [2.307, 4.873, 20.812], [9.044, 8.521, 24.681], [5.555, 4.919, 20.912], [5.442, 9.095, 19.432], [1.958, 10.186, 21.075], [7.283, 6.253, 20.496], [0.298, 2.13, 24.25], [2.047, 6.078, 24.623], [3.802, 3.602, 22.858], [2.048, 0.831, 24.623], [0.296, 0.883, 22.667], [9.111, 2.5, 17.029], [7.356, 1.094, 20.555], [7.294, 7.377, 24.257], [3.704, 10.393, 19.284], [8.875, 0.822, 15.89], [2.047, 9.965, 23.151], [2.067, 8.878, 19.417], [3.936, 6.387, 20.532], [8.946, 5.083, 21.042], [0.392, 10.408, 19.013], [9.261, 2.295, 20.387], [0.282, 7.823, 19.007], [3.805, 0.883, 22.669], [2.047, 8.521, 24.679], [3.788, 1.296, 20.645], [3.699, 2.945, 19.16], [7.295, 0.883, 22.67], [0.3, 3.603, 22.856], [5.545, 8.524, 24.685], [2.051, 4.717, 23.145], [9.048, 6.08, 24.625], [5.55, 3.277, 24.671], [9.378, 0.249, 13.964], [0.54, 8.678, 13.764], [5.631, 7.524, 20.849], [6.455, 6.202, 17.266], [8.834, 5.277, 14.92], [1.567, 0.638, 17.3], [10.302, 5.754, 15.302], [5.412, 2.684, 17.171], [7.276, 10.075, 19.268], [7.301, 2.409, 18.993], [5.164, 5.337, 15.956], [6.905, 8.07, 12.843], [0.963, 2.293, 18.533], [8.687, 3.915, 14.427], [6.862, 0.954, 15.616], [1.97, 3.786, 19.255], [3.239, 1.196, 16.757], [6.51, 5.392, 12.648], [7.492, 4.951, 18.662], [3.37, 5.671, 16.227], [5.052, 1.322, 15.966], [5.28, 9.616, 17.408], [6.268, 7.784, 16.026], [1.951, 9.338, 17.397], [4.332, 2.246, 14.471], [7.99, 5.689, 16.144], [5.005, 8.7, 16.197], [0.744, 6.85, 14.013]]}, "structure_after_r2SCAN": {"cell_angstrom": [10.5, 10.5, 30.0], "elements": "O O Si O O O O O O Si Si O Si Si Si O O O Si O O O Si O O O Si Si O O Si O O O Si O Si O O Si O O O O O Si O Si O Si Si O O Si Si Si O O O O O Si O O O O Si Si O O O O Hf O O Hf Hf O O Hf O O O Hf O O O O O O O O O Hf O O O Hf Hf O O Hf O Hf O O Hf O Hf O Hf O O O Hf O Hf Hf O O O O O Hf Hf O Hf Hf Hf Hf O O O O O O Hf O O O O Hf O O O O O Ta P Ta O O O O O O O O O Ta O O O Ta Ta O O O O O P Ta", "tags": "0111101110000010111110111110000101101110001000100110001101101110110101012112212111112221121122221122211112222121211112222211211211111122112222221111111111111111111111111111", "positions_angstrom": [[4.499, 5.243, 8.139], [1.664, 2.388, 10.08], [5.459, 4.437, 12.075], [8.81, 6.418, 13.66], [2.382, 7.804, 11.246], [5.368, 9.921, 7.969], [4.093, 4.552, 12.926], [1.23, 0.345, 12.16], [0.272, 6.412, 10.018], [0.792, 3.009, 8.79], [7.914, 2.068, 6.516], [8.447, 5.785, 8.649], [2.76, 0.124, 5.775], [0.438, 2.083, 6.005], [9.204, 6.749, 9.708], [2.792, 8.955, 5.362], [1.155, 5.935, 12.43], [9.212, 8.31, 9.22], [1.614, 6.4, 10.91], [8.369, 6.571, 11.081], [9.798, 9.104, 11.616], [0.823, 3.657, 5.62], [3.8, 8.415, 10.727], [5.833, 1.145, 9.962], [7.313, 9.352, 10.555], [7.824, 2.383, 10.966], [1.301, 1.926, 11.674], [3.788, 9.513, 8.163], [1.086, 4.467, 8.071], [6.609, 2.054, 5.51], [2.963, 7.455, 6.193], [4.597, 7.23, 9.948], [4.731, 3.863, 5.885], [5.719, 2.857, 12.112], [4.24, 5.677, 9.657], [4.02, 1.155, 5.357], [3.371, 3.309, 13.712], [2.407, 6.672, 14.975], [4.838, 8.994, 11.795], [8.201, 5.135, 7.192], [9.337, 1.757, 5.762], [6.716, 5.608, 6.623], [9.347, 0.51, 9.933], [8.079, 3.522, 7.22], [2.84, 0.066, 7.394], [6.01, 0.874, 8.385], [5.246, 4.787, 10.522], [5.057, 2.26, 6.043], [9.622, 5.495, 6.422], [9.292, 2.051, 10.504], [6.459, 1.658, 11.373], [3.342, 8.028, 7.67], [1.396, 0.926, 5.315], [5.08, 5.308, 6.61], [10.512, 9.934, 12.839], [7.639, 6.659, 12.502], [7.493, 1.018, 7.706], [2.235, 2.732, 12.71], [2.845, 4.032, 15.081], [1.676, 6.366, 6.209], [2.702, 5.449, 10.178], [6.414, 9.343, 11.926], [9.777, 3.096, 9.374], [4.261, 6.503, 5.812], [3.424, 9.612, 9.722], [10.241, 2.336, 11.78], [0.707, 5.04, 6.559], [8.922, 9.488, 10.31], [0.707, 1.94, 7.587], [4.825, 9.48, 14.663], [5.08, 1.998, 7.656], [6.517, 0.395, 12.394], [8.839, 4.6, 22.76], [5.28, 10.181, 20.673], [8.846, 9.726, 16.814], [3.588, 2.014, 23.865], [7.088, 2.014, 23.867], [0.473, 0.814, 15.596], [5.337, 5.963, 24.24], [-0.131, 6.254, 20.102], [3.582, 7.707, 18.778], [1.76, 7.196, 20.431], [0.002, 4.599, 18.821], [9.004, 9.078, 18.681], [0.084, 8.737, 22.484], [8.84, 3.158, 24.289], [3.587, 8.736, 22.481], [4.77, 5.323, 17.828], [4.417, 7.395, 16.331], [3.592, 6.014, 22.282], [8.984, 10.163, 20.585], [2.348, 4.924, 17.586], [7.082, 8.735, 22.482], [8.832, 9.849, 22.767], [7.086, 6.016, 22.282], [8.833, 0.714, 24.24], [1.79, 2.229, 20.533], [8.797, 3.386, 18.373], [5.335, 9.853, 22.77], [7.092, 3.486, 22.474], [1.837, 3.156, 24.283], [0.208, 0.994, 20.227], [5.391, 2.129, 20.336], [5.462, 3.44, 18.703], [6.554, 7.359, 18.275], [0.088, 6.017, 22.28], [5.34, 4.602, 22.758], [5.336, 0.718, 24.246], [0.084, 7.26, 23.87], [8.619, 7.435, 20.047], [3.586, 7.26, 23.87], [2.097, 4.755, 20.497], [8.832, 8.404, 24.294], [5.304, 4.845, 20.442], [5.224, 8.977, 19.027], [1.791, 10.058, 20.685], [7.041, 6.187, 20.12], [0.086, 2.013, 23.864], [1.836, 5.961, 24.236], [3.59, 3.485, 22.472], [1.836, 0.714, 24.237], [0.084, 0.766, 22.281], [9.026, 2.43, 16.75], [7.171, 0.976, 20.175], [7.082, 7.26, 23.871], [3.468, 10.305, 18.82], [8.86, 0.753, 15.587], [1.836, 9.848, 22.765], [1.831, 8.717, 19.034], [3.676, 6.295, 20.203], [8.705, 4.957, 20.632], [0.252, 10.233, 18.64], [9.096, 2.158, 19.982], [0.065, 7.648, 18.611], [3.594, 0.766, 22.283], [1.836, 8.403, 24.293], [3.599, 1.167, 20.255], [3.525, 2.818, 18.819], [7.083, 0.766, 22.284], [0.088, 3.486, 22.47], [5.333, 8.407, 24.299], [1.84, 4.6, 22.758], [8.836, 5.963, 24.238], [5.338, 3.16, 24.285], [9.375, 0.159, 13.681], [0.643, 8.644, 13.711], [5.383, 7.435, 20.513], [6.364, 6.139, 16.793], [8.935, 5.208, 14.741], [1.568, 0.456, 16.961], [10.398, 5.615, 15.192], [5.267, 2.528, 16.836], [7.096, 9.926, 18.942], [7.102, 2.3, 18.64], [5.291, 5.184, 15.469], [7.049, 8.129, 12.798], [0.954, 2.063, 18.178], [8.754, 3.887, 14.159], [6.872, 0.888, 15.298], [1.778, 3.635, 18.942], [3.219, 0.911, 16.299], [6.562, 5.472, 12.66], [7.215, 4.873, 18.301], [3.514, 5.473, 16.147], [5.054, 1.154, 15.64], [5.354, 9.625, 16.983], [6.602, 7.8, 15.626], [1.796, 9.115, 17.0], [4.366, 2.113, 14.16], [8.068, 5.58, 15.962], [5.277, 8.614, 15.804], [0.873, 6.828, 14.046]]}, "run_times": ["melt and quench of 2 cells with the learned potential PET-MAD, 64 runs (172 atoms): 3,131 to 8,071 s each on 4 vCPUs (AMD EPYC).", "r²SCAN relaxation, 128 runs (172 atoms): 114 to 1,486 s each on 16 vCPUs (AMD EPYC, Intel Xeon).", "HSE06 single point, 4 runs (172 atoms): 612 to 1,026 s each on 16 vCPUs (AMD EPYC, Intel Xeon)."]}